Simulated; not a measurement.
{"formula": "Ca5As4", "space_group": "Cmce", "property": "effective masses", "method": {"name": "r²SCAN+rVV10 without spin–orbit coupling or phonons, as the bare bands' conductivity masses, averaged over each edge's carriers at 300 K", "program": "The DFT code and BoltzTraP2 26.3.1"}, "notes": ["A carrier's mass is the harmonic mean over directions.", "The distance to the next band is the least at one k-point, among the states within 0.1 eV of the edge.", "Coordinates of k are in the reciprocal axes of the conventional cell."], "caution": "Some of these results are doubtful; see the notes after them.", "structure": {"cell": {"a": 15.214, "b": 7.676, "c": 7.705}, "sites": [["Ca", "4a", 0, 0, 0], ["Ca", "16g", 0.1469, 0.1686, 0.3364], ["As", "8d", 0.1971, 0, 0], ["As", "8f", 0, 0.1155, 0.6155]], "relaxed_in": "r²SCAN+rVV10", "starting_structure": "a calculated one from the Open Quantum Materials Database"}, "values": {"electron_mass_mₑ": 0.83, "electron_masses_by_direction_mₑ": {"along c": 0.5, "along b": 0.66, "along a": 11}, "electron_density_of_states_mass_mₑ": 4.5, "effective_density_of_conduction_states_at_300_K_per_cm3": 2.4e+20, "conduction_bottom_at": "near k = (0, 0, 0.48)", "distance_to_the_next_conduction_band_eV": 0.0, "hole_mass_mₑ": 0.67, "hole_masses_by_direction_mₑ": {"along c": 0.4, "along b": 0.61, "along a": 2.8}, "hole_density_of_states_mass_mₑ": 0.85, "effective_density_of_valence_states_at_300_K_per_cm3": 2e+19, "valence_top_at": "zone-boundary point k = (1, 0, 0)", "distance_to_the_next_valence_band_eV": 0.35}, "ground_state": {"method": "r²SCAN+rVV10", "program": "dft", "energy_above_hull_meV_per_atom": 0, "magnetic_order": "none"}, "notes_on_the_results": {"notes": ["The gap of these bands, 0.45 eV, is well under HSE06's with spin–orbit coupling, 0.79, so their edges may be other states than the real ones, or have other shapes.", "The remaining notes are on the crystal's structure and ground state.", "In r²SCAN+rVV10, a gap as narrow as this crystal's is often half the real one, or less."], "on_the_method": {"known_error": "These bands' gap is far from HSE06's, which our tests don't cover, and a light band's mass can then be off by a factor of two or more."}}, "run_times": {"this_property": ["r²SCAN+rVV10 single point with band energies, 6 runs (18 atoms, 48 k-points): from 15 s (bands at 36 k-points) to 73 s (bands at 320 k-points) on 16 vCPUs (AMD EPYC), summing to 4.2 min.", "r²SCAN+rVV10 single point with band energies (18 atoms, 48 k-points, bands at 1 k-point): 18 s on 4 vCPUs (AMD EPYC).", "BoltzTraP2, band interpolation and Boltzmann transport (18 atoms, 4 bands, 729 irreducible k-points): 14 s on 4 vCPUs (Intel Xeon).", "Together these used 69 vCPU-minutes."]}}